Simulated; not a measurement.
{"formula": "CuMgF5", "space_group": "C2/c", "property": "effective masses", "method": {"name": "r²SCAN without spin–orbit coupling or phonons, as the bare bands' conductivity masses, averaged over each edge's carriers at 300 K", "program": "The DFT code and BoltzTraP2 26.3.1", "known_error": "We have no test on magnets or on bands as narrow as its electrons' and holes', whose masses depend strongly on the functional, and whose real carriers often hop as small polarons."}, "notes": ["A carrier's mass is the harmonic mean over directions.", "The distance to the next band is the least at one k-point, among the states within 0.1 eV of the edge.", "The masses are averaged over magnetic domains.", "The moments are held in their order, which a real crystal may have lost at 300 K. Another order, even of nearly the same energy, can halve or double a heavy mass.", "Values are capped at 50 mₑ. A heavier mass is only rough, and the interpolation's noise can make it far too light.", "The remaining notes are on the crystal's structure and ground state.", "r²SCAN can choose the wrong magnetic order, or give one to a crystal that really has none."], "caution": "Some of these results are doubtful; see the notes after them.", "structure": {"cell": {"a": 8.3, "b": 6.04, "c": 7.161, "beta": 115.47}, "sites": [["Cu", "4a", 0, 0, 0], ["Mg", "4e", 0, 0.4666, 0.25], ["F", "4e", 0, 0.1008, 0.25], ["F", "8f", 0.0209, 0.3053, 0.9652], ["F", "8f", 0.2448, 0.0388, 0.6322]], "relaxed_in": "r²SCAN", "starting_structure": "a calculated one from the Materials Project"}, "values": {"electron_mass_mₑ": 6.8, "electron_masses_by_direction_mₑ": {"along c": 2.5, "normal to the bc plane": 43, "along b": "over 50"}, "electron_density_of_states_mass_mₑ": 9.2, "effective_density_of_conduction_states_at_300_K_per_cm3": 7.1e+20, "distance_to_the_next_conduction_band_of_its_spin_eV": 0.0, "hole_mass_mₑ": 11, "hole_masses_by_direction_mₑ": {"at 9° from a": 7.4, "along b": 8.2, "at 9° from the normal to the ab plane": "over 50"}, "hole_density_of_states_mass_mₑ": 15, "effective_density_of_valence_states_at_300_K_per_cm3": 1.5e+21, "distance_to_the_next_valence_band_of_its_spin_eV": 0.0}, "ground_state": {"method": "r²SCAN", "program": "dft", "energy_above_hull_meV_per_atom": 57, "magnetic_order": "antiferromagnetic"}, "notes_on_the_results": {"notes": ["Electrons: 2.48 mₑ along c, 43.2 normal to the bc plane and 54 along b, with a harmonic mean of 6.75. Their density-of-states mass, with all bands and valleys, is 9.24 mₑ. At the edge's own wavevector, the next band of its spin lies 0.06 eV higher. Among the states within 0.1 eV of the edge, that vertical distance falls to zero.", "Holes: 7.39 mₑ at 9° from a, 8.23 along b and 66 at 9° from the normal to the ab plane, with a harmonic mean of 11.0. Their density-of-states mass, with all bands and valleys, is 15.1 mₑ. At the edge's own wavevector, the next band of its spin lies 0.03 eV lower. Among the states within 0.1 eV of the edge, that vertical distance falls to zero.", "HSE06 puts a band edge in another valley, so the masses may differ from these.", "The gap of these bands, 1.63 eV, is well under HSE06's, 3.55, but HSE06 can overstate the gaps of such compounds, so either may be the nearer.", "The magnetic cell is twice as large as the crystal's primitive cell. That folds the bands, so the next band can be the same one, brought from another wavevector.", "The remaining notes are on the crystal's structure and ground state.", "In its magnetic order, a distortion shifts atoms by up to 0.01 Å, which is averaged out in the structure that is given.", "Without a U, the gap in r²SCAN of a compound with moments on an open d shell can be several times too narrow."]}, "run_times": {"this_property": ["r²SCAN single point with band energies, 7 runs (28 atoms, 144 k-points, spin-polarised): from 38 s (bands at 57 k-points) to 1.9 min (bands at 305 k-points) on 16 vCPUs (AMD EPYC), summing to 7.3 min.", "BoltzTraP2, band interpolation and Boltzmann transport (28 atoms, 28 bands, 412 irreducible k-points): 17 s on 4 vCPUs (AMD EPYC).", "Together these used 2.0 vCPU-hours."]}}